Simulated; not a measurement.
{"formula": "AcTc2O8I", "space_group": "P-3m1", "property": "refractive index and optical absorption", "method": {"name": "r²SCAN by independent particles, moved to HSE06's gap, without excitons, local fields, phonons or spin–orbit coupling", "program": "dft", "known_error": "In our tests on 54 crystals with direct gaps over 1.2 eV, it missed the refractive index measured below the gap by 3% on average, while Abbe numbers were about a quarter too high, and absorption near the edge was often only half the measured."}, "notes": ["If p, d or f levels of I form a band edge, spin–orbit coupling mixes them, which can brighten a weak or forbidden transition, though not one that parity forbids.", "The onsets share the error of HSE06's gap. In our tests on 25 oxides of early transition metals to which it gave 2 to 4 eV, HSE06 missed the measured gap, mostly an edge of absorption, by 0.4 eV on average, and was usually too wide.", "The remaining notes are on the crystal's structure and ground state.", "The gap in r²SCAN is typically 20 to 30% too narrow, by our tests.", "With spin–orbit coupling a gap in r²SCAN is usually too narrow, so it needn't be nearer the real one than the gap without."], "caution": "Some of these results are doubtful; see the notes after them.", "structure": {"cell": {"a": 7.048, "c": 6.689}, "sites": [["Ac", "1a", 0, 0, 0], ["Tc", "2d", "1/3", "2/3", 0.2085], ["O", "2d", "1/3", "2/3", 0.4594], ["O", "6i", 0.2001, 0.7999, 0.1229], ["I", "1b", 0, 0, 0.5]], "relaxed_in": "r²SCAN", "starting_structure": "a calculated one from the Alexandria database"}, "values": {"refractive_index_at_long_wavelengths": 1.98, "electronic_permittivity": 3.91, "refractive_index_at_589_nm": 2.18, "birefringence_at_long_wavelengths": 0.051, "birefringence_at_589_nm": 0.001, "abbe_number": null, "onset_of_direct_absorption_at_1_per_μm_eV": 2.35, "onset_above_band_gap_eV": 0.06, "onset_of_direct_absorption_at_10_per_μm_eV": 2.54, "direct_absorption_at_589_nm_per_μm": 0, "efficiency_of_an_ideal_solar_cell_0.5_μm_thick_by_direct_absorption_percent": 14.6}, "ground_state": {"method": "r²SCAN", "program": "dft", "energy_above_hull_meV_per_atom": 0, "magnetic_order": "none"}, "notes_on_the_results": {"notes": ["Every transition is moved up by 0.58 eV, which makes the least direct gap 2.35 eV, as in HSE06. The band gap in HSE06 is 2.29 eV, and without phonons nothing is absorbed between the two.", "The transition across r²SCAN's least direct gap, at Γ, is weak: its Kane energy 2|p|²/m is 0.21 eV, as a mean over polarisations (0.10 across c and 0.41 along c). Several states lie at each end, and the Kane energy is summed over those at one end. The first transition at that point whose mean Kane energy is 1 eV or more lies 2.15 eV higher.", "The polarisations' onsets lie close together: their spread, from where one reaches 1 per μm to where all do, is 0.02 eV.", "Up to 9 eV, the mean ε₂, smoothed by 0.1 eV, has peaks of 2.8 at 2.6 eV, 6.8 at 5.1 eV, 4.7 at 6.9 eV and 4.3 at 8.4 eV.", "The mean index rises by 0.5405 from 656 to 486 nm, for an Abbe number of 2.2, which doesn't count, since the crystal absorbs at or near those wavelengths.", "Sunlight (AM1.5G) offers 9.1 mA/cm² above the band gap of 2.29 eV, of which a film 500 nm thick on a mirror, with no reflection at its front, absorbs 8.0 by direct transitions. With only the radiative loss of a perfect absorber with that gap, a film's efficiency would be 14.6%.", "Spin–orbit coupling, which is left out, narrows the least direct gap by 0.33 eV, and may move the onsets by as much. The absorption at 589 nm could then be much stronger. A solar cell's efficiency could be far from this one."]}, "run_times": {"this_property": ["HSE06 single point with band energies (12 atoms, 48 k-points, bands at 1 k-point): 26 s on 32 vCPUs (Intel Xeon).", "r²SCAN single point with independent-particle optics, 2 runs (12 atoms, 80 k-points): 46 s (1 k-point for the optics, 43 empty bands) and 9.6 min (76 empty bands, k·p interpolation between the k-points) on 4 vCPUs (Intel Xeon).", "Together these used 55 vCPU-minutes."]}}